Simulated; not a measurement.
{"formula": "Y4Ni6Al23", "space_group": "C2/m", "property": "plasma frequency and Fermi velocity", "method": {"name": "r²SCAN", "program": "The DFT code and BoltzTraP2 26.3.1", "known_error": "In our tests on 28 metals, its plasma frequencies missed the measured ones by 13% in the median and were mostly too high, most of all in the magnets Fe and FeSn, at 1.7 and 2.6 times the measured."}, "notes": ["BoltzTraP2 interpolated the bands from 2378 irreducible k-points. The sums over the Fermi surface are at 300 K, without spin–orbit coupling. The plasma frequency is Drude's, unscreened. All electrons are taken to have one mean free path λ, which isn't calculated. Correlations that make electrons heavier are left out."], "values": {"plasma_frequency_eV": 3.04, "rms_fermi_velocity_1e5_m_per_s": 4.73, "resistivity_times_mean_free_path_1e-16_ohm_m2": 26.9, "lowest_plasma_frequency_eV": 2.24, "highest_plasma_frequency_eV": 4.0, "resistivity_times_mean_free_path_along_best_axis_1e-16_ohm_m2": 16.6, "resistivity_times_mean_free_path_along_worst_axis_1e-16_ohm_m2": 43.8}, "structure": {"cell": {"a": 15.768, "b": 4.051, "c": 18.181, "beta": 112.92}, "sites": [["Y", "4i", 0.2646, 0, 0.7181], ["Y", "4i", 0.4275, 0, 0.0936], ["Ni", "4i", 0.0074, 0, 0.6367], ["Ni", "4i", 0.2269, 0, 0.8988], ["Ni", "4i", 0.3109, 0, 0.4322], ["Al", "2a", 0, 0, 0], ["Al", "4i", 0.0807, 0, 0.1869], ["Al", "4i", 0.09, 0, 0.551], ["Al", "4i", 0.0907, 0, 0.7801], ["Al", "4i", 0.1448, 0, 0.3579], ["Al", "4i", 0.2017, 0, 0.0208], ["Al", "4i", 0.255, 0, 0.546], ["Al", "4i", 0.2753, 0, 0.1756], ["Al", "4i", 0.3769, 0, 0.9047], ["Al", "4i", 0.391, 0, 0.3376], ["Al", "4i", 0.4321, 0, 0.5599], ["Al", "4i", 0.4677, 0, 0.7179]], "relaxed_in": "r²SCAN", "starting_structure": "a calculated one from the Materials Project"}, "ground_state": {"method": "r²SCAN", "program": "dft", "energy_above_hull_meV_per_atom": 4, "magnetic_order": "none"}, "notes_on_the_results": {"notes": ["The plasma frequency is 4.00 eV along b, 2.59 at 2° from a and 2.24 at 2° from the normal to the ab plane, with a root mean square of 3.04. On their own k-mesh, these sums have 0.26 states per eV and atom at the Fermi level.", "The resistivity times λ is 16.6 × 10⁻¹⁶ Ω m² along b, 35.2 at 2° from a and 43.8 at 2° from the normal to the ab plane, with a harmonic mean of 26.9."]}, "run_times": {"this_property": ["r²SCAN single point with band energies, 13 runs (33 atoms, 120 k-points): from 25 s (bands at 48 k-points) to 84 s (bands at 453 k-points) on 16 vCPUs (AMD EPYC), summing to 14 min.", "BoltzTraP2, band interpolation and Boltzmann transport, 5 runs (33 atoms, 12 bands): from 2 s (121 irreducible k-points) to 33 s (2,378 irreducible k-points) on 4 vCPUs (AMD EPYC), summing to 48 s.", "Together these used 3.9 vCPU-hours."]}}